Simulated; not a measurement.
{"formula": "K2PtI4Cl2", "space_group": "C2/m", "property": "band gap", "method": {"name": "HSE06, without phonons or spin–orbit coupling, but for the values that name the coupling", "program": "dft", "known_error": "We have no test on such crystals, and in our tests on nine compounds of Pd, Pt or Ir without moments, none an oxide, fluoride or chloride, HSE06 missed the measured gap by 0.3 eV on average, either way."}, "notes": ["The change that spin–orbit coupling makes to the gap is from HSE06 made self-consistent with it.", "Coordinates of k are in the reciprocal axes of the conventional cell."], "values": {"band_gap_eV": 1.27, "gap_type": "indirect", "valence_top_at": "Γ", "conduction_bottom_at": "zone-boundary point k = (0.5, 0.5, −0.5)", "least_direct_gap_eV": 1.55, "least_direct_gap_at": "zone-boundary point k = (1, 0, 0)", "band_gap_with_spin_orbit_eV": 1.26, "least_direct_gap_with_spin_orbit_eV": 1.54}, "structure": {"cell": {"a": 12.659, "b": 7.745, "c": 7.837, "beta": 128.65}, "sites": [["K", "4i", 0.2487, 0, 0.7932], ["Pt", "2a", 0, 0, 0], ["I", "8j", 0.0321, 0.2437, 0.2722], ["Cl", "4i", 0.2337, 0, 0.184]], "relaxed_in": "r²SCAN+rVV10", "starting_structure": "a calculated one from the Alexandria database"}, "ground_state": {"method": "r²SCAN+rVV10", "program": "dft", "energy_above_hull_meV_per_atom": 37, "band_gap_eV": 0.7, "band_gap_with_spin_orbit_eV": 0.69, "magnetic_order": "none"}, "run_times": {"this_property": ["HSE06 single point with band energies (9 atoms, 60 k-points, bands at 5 k-points): 14 s on 16 vCPUs (AMD EPYC).", "HSE06 single point (9 atoms, 16 k-points): 6 s on 16 vCPUs (AMD EPYC).", "HSE06+SOC single point (9 atoms, 16 k-points): 31 s on 16 vCPUs (AMD EPYC).", "Together these used 14 vCPU-minutes."]}}